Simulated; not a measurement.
{"formula": "C16H10F2O3", "space_group": "P-1", "property": "band gap", "method": {"name": "HSE06, without phonons or spin–orbit coupling, but for the values that name the coupling", "program": "dft", "known_error": ""}, "notes": ["Coordinates of k are in the reciprocal axes of the conventional cell."], "structure": {"cell": {"a": 6.867, "b": 8.427, "c": 10.227, "alpha": 92.78, "beta": 103.32, "gamma": 93.83}, "sites": [["C", "2i", 0.0013, 0.3075, 0.0694], ["C", "2i", 0.0186, 0.785, 0.8234], ["C", "2i", 0.0903, 0.2692, 0.3127], ["C", "2i", 0.1076, 0.7385, 0.0601], ["C", "2i", 0.1456, 0.9254, 0.8487], ["C", "2i", 0.1662, 0.1783, 0.4158], ["C", "2i", 0.2168, 0.5017, 0.454], ["C", "2i", 0.234, 0.6674, 0.4593], ["C", "2i", 0.2359, 0.8773, 0.085], ["C", "2i", 0.2521, 0.9706, 0.9791], ["C", "2i", 0.2754, 0.2391, 0.5484], ["C", "2i", 0.2967, 0.4141, 0.5646], ["C", "2i", 0.3364, 0.7513, 0.5771], ["C", "2i", 0.3653, 0.3739, 0.8765], ["C", "2i", 0.4024, 0.5016, 0.6846], ["C", "2i", 0.419, 0.6667, 0.6866], ["H", "2i", 0.1049, 0.4133, 0.0886], ["H", "2i", 0.0932, 0.6657, 0.1423], ["H", "2i", 0.166, 0.9963, 0.7666], ["H", "2i", 0.1692, 0.7284, 0.3708], ["H", "2i", 0.2605, 0.2777, 0.8206], ["H", "2i", 0.2844, 0.4713, 0.9072], ["H", "2i", 0.3243, 0.9112, 0.186], ["H", "2i", 0.3511, 0.0786, 0.998], ["H", "2i", 0.3523, 0.8808, 0.5856], ["H", "2i", 0.4609, 0.3293, 0.9648], ["O", "2i", 0.1166, 0.4298, 0.3326], ["O", "2i", 0.3437, 0.1484, 0.6359], ["O", "2i", 0.4971, 0.4324, 0.7959], ["F", "2i", 0.1461, 0.0189, 0.3949], ["F", "2i", 0.4771, 0.2519, 0.1995]], "relaxed_in": "r²SCAN+rVV10", "starting_structure": "a measured one from the Crystallography Open Database"}, "values": {"band_gap_eV": 3.1, "gap_type": "indirect", "valence_top_at": "zone-boundary point k = (0.5, 0, −0.5)", "conduction_bottom_at": "zone-boundary point k = (−0.5, 0.5, 0.5)", "least_direct_gap_eV": 3.16, "least_direct_gap_at": "zone-boundary point k = (0.5, 0, −0.5)", "band_gap_with_spin_orbit_eV": 3.1}, "ground_state": {"method": "r²SCAN+rVV10", "program": "dft", "energy_above_hull_meV_per_atom": 305, "band_gap_eV": 2.41, "magnetic_order": "none"}, "notes_on_the_results": {"notes": ["Spin–orbit coupling doesn't change the gap in r²SCAN on this structure, and so is taken not to change HSE06's.", "The remaining notes are on the crystal's structure and ground state.", "Its volume ends 5% smaller than in the measured structure from which it began. The calculation leaves out thermal and zero-point expansion."]}, "run_times": {"this_property": ["HSE06 single point with band energies (62 atoms, 20 k-points, bands at 8 k-points): 48 s on 32 vCPUs (Intel Xeon).", "r²SCAN single point, 2 runs (62 atoms): 11 s (20 k-points) and 23 s (72 k-points) on 16 vCPUs (Intel Xeon).", "r²SCAN single point with band energies, 2 runs (62 atoms, 20 k-points): 14 s (bands at 54 k-points) and 37 s (bands at 82 k-points) on 16 vCPUs (AMD EPYC).", "r²SCAN+SOC single point with band energies (62 atoms, 20 k-points, with a search for the band edges over many further k-points): 31 s on 16 vCPUs (Intel Xeon).", "Together these used 57 vCPU-minutes.", "Of these, the runs added for a study of the band edges with spin–orbit coupling (methods run: r²SCAN, r²SCAN+SOC) used 31 vCPU-minutes.", "A calculation may also rest on runs that weren't added for it."]}}